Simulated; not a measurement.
{"formula": "PbTiO3", "space_group": "R-3", "property": "orbital make-up of the electronic states", "method": {"name": "r²SCAN, with Löwdin's projections of the states", "program": "our DFT code", "known_error": "In our tests on 61 crystals, our DFT code and VASP agreed within 0.05 eV on a centre and 1 point on a share nine times in ten, but another choice of orbitals often changes a share by 10 to 60% of itself, and typically moves a centre by 0.1 eV, or by 0.3 for an early metal's d and 0.7 for a metal's p."}, "notes": ["Our DFT code projects the states on free atoms' orbitals, made orthogonal by Löwdin's method, and our own script averages over energy, so counts and shares are approximate.", "A shell's centre is the mean energy of the middle 80% of its filled states, over all its element's atoms, and its marks are the means around their 10% and 90% points. Its count includes its share of the bonds, so a formally empty shell has one too.", "What a shell has below the lowest energy that is counted, as in the 2s bands of N, O and F, is left out, so its count can be short.", "Energies are from the valence-band top, and states are counted down to −12 eV, or −17 for Pb 6s. A shell may have gaps between its marks, so its centre is a mean and needn't be a level. Weight in a distant band can pull a mark far out, and the centre too.", "The shares of the highest filled and the lowest empty state are means over any states that are degenerate with them. Those within 0.3 eV can differ, since a flatter band nearby can outweigh that state.", "The rest of the states lies in shells that aren't named, such as most elements' outer s, or in no orbital, as between the atoms. Most metals' empty p shells aren't projected on, so their neighbours' counts and shares take in part of that weight.", "These states are calculated without spin–orbit coupling, which would split Pb 6p.", "The remaining notes are on the crystal's structure and ground state.", "The gap in r²SCAN is typically 20 to 30% too narrow, by our tests."], "caution": "The crystal's structure or ground state is in some doubt; see the notes after the results.", "values": {"filled_shells": {"Pb 6s": {"electrons_per_atom": 1.7, "centre_eV": -6.07, "lower_mark_eV": -7.7, "upper_mark_eV": -1.2}, "Pb 6p": {"electrons_per_atom": 1.0, "centre_eV": -3.04, "lower_mark_eV": -4.8, "upper_mark_eV": -1.2}, "Ti 3d": {"electrons_per_atom": 1.9, "centre_eV": -3.7, "lower_mark_eV": -5.0, "upper_mark_eV": -1.9}, "O 2p": {"electrons_per_atom": 4.9, "centre_eV": -2.84, "lower_mark_eV": -5.0, "upper_mark_eV": -1.3}}, "shares_within_0.3_eV_of_the_valence_band_top_percent": {"O 2p": 60, "Pb 6s": 25, "Pb 6p": 13, "Ti 3d": 1, "the rest": 1}, "shares_within_0.3_eV_of_the_conduction_band_bottom_percent": {"Ti 3d": 59, "Pb 6p": 30, "O 2p": 6, "Pb 6s": 1, "the rest": 4}, "shares_of_the_highest_filled_state_percent": {"O 2p": 60, "Pb 6s": 27, "Pb 6p": 11, "the rest": 1}, "shares_of_the_lowest_empty_state_percent": {"Ti 3d": 52, "Pb 6p": 39, "O 2p": 3, "Pb 6s": 1, "the rest": 5}}, "structure": {"cell": {"a": 5.164, "c": 21.246}, "sites": [["Pb", "6c", 0, 0, 0.1052], ["Ti", "6c", 0, 0, 0.3327], ["O", "18f", 0, 0.3693, 0.9495]], "relaxed_in": "r²SCAN", "starting_structure": "a calculated one from the Open Quantum Materials Database"}, "ground_state": {"method": "r²SCAN", "program": "our DFT code", "energy_above_hull_meV_per_atom": 20, "magnetic_order": "none"}, "notes_on_the_results": {"notes": ["The remaining notes are on the crystal's structure and ground state.", "The crystal's relaxation moved far from the starting structure.", "The crystal lies 20 meV per atom above another structure of this formula, a measured one (COD 2107521) in space group P4mm."]}, "run_times": {"this_property": ["Our DFT code, r²SCAN single point with density of states (10 atoms, 6×6×6 k-mesh, 13×13×13 k-mesh for the density of states): 17 s on 16 vCPUs (AMD EPYC)."]}}